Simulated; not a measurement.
{"formula": "Co2P3O10", "space_group": "C2/c", "property": "refractive index and optical absorption", "method": {"name": "r²SCAN+U by independent particles, moved to HSE06's gap, without excitons, local fields, phonons or spin–orbit coupling", "program": "dft", "known_error": "Our tests don't cover a spectrum that fails its checks."}, "notes": ["HSE06 can hold up moments and open a false gap in a compound that is really a metal, as many with one d electron or a mixed valence are.", "Coordinates of k are in the reciprocal axes of the conventional cell.", "The remaining notes are on the crystal's structure and ground state.", "In our tests on oxides, the gap in r²SCAN with a U missed measured ones by 0.5 eV on average, and was about as often too wide as too narrow.", "r²SCAN+U can choose the wrong magnetic order, or give one to a crystal that really has none."], "caution": "Some of these results are doubtful; see the notes after them.", "values": {"refractive_index_at_589_nm": null, "onset_of_direct_absorption_at_1_per_μm_eV": null}, "structure": {"cell": {"a": 13.455, "b": 7.894, "c": 9.384, "beta": 114.44}, "sites": [["Co", "8f", 0.2634, -0.0451, 0.0111], ["P", "4e", 0, 0.5725, 0.25], ["P", "8f", 0.1856, 0.2322, 0.7511], ["O", "8f", 0.0623, 0.3035, 0.6816], ["O", "8f", 0.0786, 0.472, 0.3846], ["O", "8f", 0.1827, 0.0555, 0.8118], ["O", "8f", 0.2127, 0.2292, 0.6071], ["O", "8f", 0.242, 0.1483, 0.125]], "relaxed_in": "r²SCAN+U (U = 2.3 eV on Co)", "starting_structure": "a calculated one from the Materials Project"}, "ground_state": {"method": "r²SCAN+U", "program": "dft", "energy_above_hull_meV_per_atom": 53, "magnetic_order": "antiferromagnetic"}, "notes_on_the_results": {"notes": ["The unshifted direct gap is under 0.15 eV. The dipoles grow as one over that gap, and a shift doesn't shrink them, so the absorption near the edge can be far too high. So none of the figures in these notes is given as a value.", "Optical spectrum by independent particles, in the DFT code with r²SCAN+U, without excitons, local fields, phonons or spin–orbit coupling. Every transition is moved up by 0.10 eV, which makes the least direct gap 0.19 eV, as in HSE06. That is also its band gap, to within 0.02 eV.", "The transition across r²SCAN+U's least direct gap, at the zone-boundary point k = (0.5, 0.5, 0), is weak: its Kane energy 2|p|²/m is 0.03 eV, as a mean over polarisations. No transition at that point up to 3.0 eV higher has a mean Kane energy of 1 eV. But absorption is strong just above that gap, from transitions at other k-points, so this one doesn't describe the edge, which is given no Kane energy.", "Averaged over polarisations, absorption reaches 1 per μm (10⁴ cm⁻¹) at 0.19 eV, which is 0.01 eV above the band gap of 0.17 eV, and 10 per μm at 0.22 eV. At 589 nm (2.10 eV) it is 2.6 per μm.", "Some polarisation reaches 1 per μm at 0.19 eV, and at 1.47 eV all of them do, a spread of 1.29 eV. The first polarisation lies along b and the last at 3° from a, 90° apart.", "Up to 7 eV, the mean ε₂, smoothed by 0.1 eV, has peaks of 2.8 at 1.1 eV, 0.65 at 4.5 eV and 0.78 at 6.2 eV.", "With the ions held, the mean permittivity is 20.87 in the static limit, for a long-wave index of 4.57 and a birefringence of 5.679. At 589 nm the mean refractive index is 1.39 (1.21 nearly perpendicular to the ab plane, 1.35 along b and 1.59 at 5° from a), with a birefringence of 0.384. That photon's energy lies above the direct gap, so the index there is the real part of a complex one, and can change fast with the wavelength. The mean index rises by 0.3054 from 656 to 486 nm, for an Abbe number of 1.3, which doesn't count, since the crystal absorbs at or near those wavelengths.", "Sunlight (AM1.5G) offers 69.0 mA/cm² above the band gap of 0.17 eV, of which a film 500 nm thick on a mirror, with no reflection at its front, absorbs 54.8. With only the radiative loss of a perfect absorber with that gap, the film's efficiency would be 0.6%.", "The shift exceeds the gap that it corrects, so the strength of the absorption near the edge is uncertain. In a magnet one shift for all transitions is crude, and those within an ion's own shell, which colour many such crystals, are missing.", "The remaining notes are on the crystal's structure and ground state.", "The crystal's relaxation moved far from the starting structure.", "Another structure of this formula, one from the Materials Project in space group P2_1/m, lies 26 meV per atom below the crystal."]}, "run_times": {"this_property": ["HSE06 single point with band energies, 3 runs (30 atoms, 18 k-points, spin-polarised): from 96 s (bands at 7 k-points) to 1.8 min (bands at 9 k-points) on 16 vCPUs (AMD EPYC), summing to 5.2 min.", "PBEsol+U single point, 2 runs (30 atoms, 9 k-points, spin-polarised): 12 to 15 s each on 4 vCPUs (AMD EPYC).", "PBEsol+U search for the lowest filling of the orbitals (30 atoms, 9 k-points, spin-polarised, light settings): 93 s on 4 vCPUs (AMD EPYC).", "r²SCAN+U single point with independent-particle optics (30 atoms, 84 k-points, 224 bands, k·p interpolation between the k-points, spin-polarised): 2.7 min on 16 vCPUs (AMD EPYC).", "r²SCAN+U single point with independent-particle optics (30 atoms, 84 k-points, 1 k-point for the optics, 55 empty bands, spin-polarised): 2.5 min on 16 vCPUs (AMD EPYC).", "Together these used 2.9 vCPU-hours."]}}